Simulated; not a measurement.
{"title": "HBr splitting its H–Br bond, from starts over GaBr and Sb, on bare GaSb(110) (after 1 HBr)", "sort": "a cation's further halogenation", "process": "chemical etching, by neutral molecules or atoms in a vacuum, with no ions, light or solvent", "equation": "*GaBr + HBr(g) → *GaBr–Br + H (on 1 Sb), where Br63 is shared with Ga50", "notation": "A star marks an atom that is bound to the rest of the solid, a dot a dangling bond, and (g) one molecule or atom in the gas. A cation is written with every halogen that touches it, shared ones included, and without its other anions, so that isn't its valence.", "surface": "bare GaSb(110). The surface had already been through *Ga + *Sb + HBr(g) → *Ga–Br + *Sb–H. Each earlier step gave the lowest such product that a search found, whatever its barrier.", "molecules": ["HBr, hydrogen bromide"], "series": [{"series": "A molecule parts over two of the surface's atoms (the etchant: HBr; the proton's relay: none; the surface: bare GaSb(110); the atoms to which its halves are drawn: Ga and Sb; the earlier steps' gas: HBr)", "what_changes": "the number of earlier steps on that atom", "here": "1"}, {"series": "A molecule parts over two of the surface's atoms (the etchant: HX; the proton's relay: none; the surface: bare GaSb(110); the earlier steps: 1 × HX on one Ga; the atoms to which its halves are drawn: Ga and Sb)", "what_changes": "the halogen X", "here": "Br"}], "method": {"slab": "The slab was cut from the bulk crystal, with 5 atomic layers and a bare, relaxed back. The lowest 2 are held. For this record DFT relaxed all but the 24 held atoms of the slab's 62 (Ga₃₀Sb₃₀HBr), in a periodic cell of 12.95 by 12.21 Å at 90° (1.58 nm²) that is 25 Å high. The cell's sides and the held atoms' places were set beforehand, with our DFT code, another plane-wave PAW code.", "dft": "Plane-wave PAW DFT in VASP 6.6.1, with a cutoff of 500 eV, a 2×2 mesh of k-points shifted from Γ by 0.5 and 0.5 of a step, Gaussian smearing of 0.01 eV and a dipole correction. Each gas is one molecule in a box, at the same cutoff. The PAW datasets are VASP's Br_GW, Ga_d, H_GW and Sb_GW, whose projectors are applied in real space on slabs. Structures were converged on r²SCAN+rVV10's own forces, to 0.03 eV/Å unless a doubt says otherwise, by our optimiser, in which a learned potential only chooses the next point. Each energy is then a single point from a fresh start, with its total moment held at a whole number. Where a closed shell on a slab had orbitals that polarise easily, or a narrow gap, a start with opposed moments was tried too, and a triplet if that won, if the gap was narrow or, in r²SCAN+rVV10, if one atom had filled and empty levels close together. A molecule with a small gap was tried at other total moments. Other methods began from r²SCAN+rVV10's moments, and on a slab kept an open shell's total. The lowest state is given, and that search can miss a lower one. The values in HSE06-D3(BJ), rev-vdW-DF2 and RPBE are such single points on r²SCAN+rVV10's structures, and not those methods' own minima or saddles. RPBE has no dispersion term, so can put a state that dispersion binds, as it does a large adsorbed molecule, far too high. Short launches in RPBE start each run, seed its spins, and print the charges of r²SCAN+rVV10's orbitals, which they then hold still. Their energies and forces, of which VASP can warn, aren't used. HSE06's exact exchange is on VASP's coarser grid (PRECFOCK = Fast), which by an estimate puts about 1% of such cases off by 0.02 to 0.05 eV, or over 10% of a small value.", "search": "Paths were searched with the potential PET-MAD (PET-MAD-S 1.6, learned from r²SCAN without spin), with D3(BJ) added. From 4 choices of reacting atoms it relaxed 100 poses with the bonds half made, tried to climb from 13 of them to saddles, and drove the bonds from 10 other starts, and found 10 paths, repeats included. The choices were of these sorts: over two bonded atoms; over two atoms that aren't bonded. 3 of the lowest paths were then tried in DFT. The record gives one that runs downhill from the gas if there is one, and otherwise the lowest, preferring those without side reactions. Each saddle has a negative curvature in DFT, and was followed down on both sides. A lower path, or another reaction altogether, may exist. Any barrier between the gas and the path's start wasn't searched for in DFT. Beside those counts, a second search from 27 new starts, with another learned potential, offered DFT one further path. The path that is given came from it.", "zero_point_terms": "They are harmonic, from the vibrations of 10 atoms at and around the reacting bonds, with all the others held. DFT's are from central differences of 0.03 Å, which soften the turning of an X–H, so that a free H₂'s or HF's reads up to about 200i cm⁻¹. "}, "known_errors": ["This sort of step hasn't been checked against measurements. Where 17 saddles from the same search were set against experiments, mostly for small molecules on silicon and metals, r²SCAN+rVV10's energy from the gas was off by 0.38 eV on average (70% of their mean size), and too low in 16. These checks, and any counts of repeated searches, are from calculations in our DFT code, another code. The quickest 26 of 28 steps that were searched afresh in both codes had the same sort of outcome, though in one a search found only a part of the path. Their r²SCAN+rVV10 barriers and other energies differed by a mean 0.018 eV (under 2%), and by at most 0.05 eV but for two reaction energies (0.13 and 0.28 eV), whose searches probably found different products. The other 2 weren't compared.", "In a random 44 steps with a whole barrier, a harder search from another seed moved that by a mean 0.04 eV (3%), and lowered no highest saddle by over 0.05 eV, but in two it found only a barrier 0.3 or 0.5 eV (5 or 48%) higher. Of eight with a partial or stray path, it lowered one by 1.05 eV (75% of those barriers' mean). Of 11 with no barrier, it gave a saddle in one. ", "Energies are electronic ones, extrapolated to no smearing, with no zero-point, thermal or entropy terms and no spin–orbit coupling. They hold for this slab and coverage, and the slab's size wasn't varied for this case.", "A surface that earlier steps prepared may not be in its lowest form. "], "doubts": ["Some of these results are doubtful; see the notes after them."], "reacting_bonds": {"mechanism_searched": "The molecule's Br goes to Ga. Its H is drawn towards Sb, but may end elsewhere.", "site_and_mechanism": "over two bonded atoms", "bonds_to_form": ["Ga49–Br63"], "bonds_to_break": ["Br63–H64"], "pairs_that_the_search_drew_together": ["Sb59–H64"], "bonds_free_to_break_or_stay": ["Ga49–Sb59"]}, "outcome": "One saddle was found on the path. On its path the gas has already split at other atoms by the path's start, at -1.16 eV in r²SCAN+rVV10, and the way on to the named cation is uphill.", "values": [{"quantity": "barrier, for a later part of the step", "definition": "The energy of the saddle less that of the path's start.", "eV": {"r²SCAN+rVV10": 0.91, "HSE06-D3(BJ)": 1.04, "rev-vdW-DF2": 0.75, "RPBE": 0.69}, "agreement": "The slab's 3 methods with dispersion span 0.29 eV, or 32% of r²SCAN+rVV10's value.", "zero_point_term_to_add_eV": {"r²SCAN+rVV10": -0.01}}, {"quantity": "saddle's energy from the gas, for a later part of the step", "definition": "The energy of the saddle less that of the reactants apart. It's negative where the saddle lies below the gas's level.", "eV": {"r²SCAN+rVV10": -0.25, "HSE06-D3(BJ)": -0.23, "rev-vdW-DF2": -0.26, "RPBE": 0.13}, "agreement": "The slab's 3 methods with dispersion agree on the sign, and span 0.03 eV, or 12% of r²SCAN+rVV10's value. RPBE, without dispersion, has the opposite sign to r²SCAN+rVV10.", "zero_point_term_to_add_eV": {"r²SCAN+rVV10": 0.03}}, {"quantity": "reverse barrier, for a part of the step", "definition": "The energy of the saddle less that of the path's end.", "eV": {"r²SCAN+rVV10": 0.15, "HSE06-D3(BJ)": 0.07, "rev-vdW-DF2": 0.16, "RPBE": 0.22}, "agreement": "The slab's 3 methods with dispersion span 0.09 eV, or 60% of r²SCAN+rVV10's value.", "zero_point_term_to_add_eV": {"r²SCAN+rVV10": 0.0}}, {"quantity": "reaction energy", "definition": "The energy of the path's end less that of the reactants apart. It's negative where the step releases energy. The product is the minimum in which this path ends, and may not be the lowest.", "eV": {"r²SCAN+rVV10": -0.41, "HSE06-D3(BJ)": -0.3, "rev-vdW-DF2": -0.42, "RPBE": -0.09}, "agreement": "The slab's 3 methods with dispersion agree on the sign, and span 0.12 eV, or 29% of r²SCAN+rVV10's value. RPBE, without dispersion, has the same sign as r²SCAN+rVV10.", "zero_point_term_to_add_eV": {"r²SCAN+rVV10": 0.03}}], "rate_constants": {"about": "log₁₀ of rates in s⁻¹ over one saddle at one site, by harmonic transition-state theory. Each takes its method's energies, and r²SCAN+rVV10's quantum vibrations of the atoms that the zero-point terms cover, with those under 50 cm⁻¹ raised to that. The spread is that of the methods with dispersion. It isn't the whole error, since tunnelling, other paths, anharmonic motion and the other atoms' entropy are left out. None is given where a barrier is too low for the theory, or from a molecule that the method binds by under 3kT. They haven't been checked against measurements, and aren't rates of growth or etching.", "tables": [{"of": "From the gas over the saddle. It's for a free site and an ideal gas at 1 Torr, and holds while adsorbed molecules mostly desorb again. None is given where they would mostly fill the site. That saddle is only a later part's, and an earlier one may lie higher.", "rates": [{"celsius": 600, "log10_per_second": {"r²SCAN+rVV10": 3.9, "HSE06-D3(BJ)": 3.8, "rev-vdW-DF2": 4.0, "RPBE": 1.7}, "spread_in_decades": 0.2}]}, {"of": "From the path's start over the saddle. The molecule can desorb instead, so this doesn't rank gases by how readily they react. That saddle is only a later part's, and an earlier one may lie higher.", "rates": [{"celsius": 25, "log10_per_second": {"r²SCAN+rVV10": -2.7, "HSE06-D3(BJ)": -4.9, "rev-vdW-DF2": -0.1, "RPBE": 0.9}, "spread_in_decades": 4.8}, {"celsius": 250, "log10_per_second": {"r²SCAN+rVV10": 3.9, "HSE06-D3(BJ)": 2.6, "rev-vdW-DF2": 5.4, "RPBE": 6.0}, "spread_in_decades": 2.8}, {"celsius": 600, "log10_per_second": {"r²SCAN+rVV10": 7.4, "HSE06-D3(BJ)": 6.6, "rev-vdW-DF2": 8.3, "RPBE": 8.6}, "spread_in_decades": 1.7}]}, {"of": "Backwards from the path's end over the saddle. That saddle is only a later part's, and an earlier one may lie higher.", "rates": [{"celsius": 25, "log10_per_second": {"r²SCAN+rVV10": 9.8, "HSE06-D3(BJ)": 11.1, "rev-vdW-DF2": 9.7, "RPBE": 8.6}, "spread_in_decades": 1.4}, {"celsius": 250, "log10_per_second": {"r²SCAN+rVV10": 10.9, "HSE06-D3(BJ)": 11.7, "rev-vdW-DF2": 10.9, "RPBE": 10.2}, "spread_in_decades": 0.8}, {"celsius": 600, "log10_per_second": {"r²SCAN+rVV10": 11.5, "HSE06-D3(BJ)": 12.0, "rev-vdW-DF2": 11.5, "RPBE": 11.1}, "spread_in_decades": 0.5}]}]}, "notes": ["A separate search over sites and conformers found no product of this equation alone that lies more than 0.05 eV below this path's."], "states": {"about": "All of these are r²SCAN+rVV10's, unless a key names another method. An atom's number is its place in the cell, and a bonded neighbour is any atom within about 1.3 times the sum of the covalent radii, which at a saddle can be a mere contact. Energies count from the surface before the step, with any arriving gas far away. An imaginary wavenumber is from DFT's curvature along a direction that the optimiser's model gave, so its size is roughly a lower limit. Stiff vibrations are the harmonic ones above 1300 cm⁻¹, of the atoms around the reacting bonds alone. A slab's gap and edges are those of the whole thin slab at its k-points, surface states and underside included, so they aren't the material's own. Those points omit Γ, so they can overstate even the slab's gap, and serve only to compare states. Where a molecule has no bound empty level, its LUMO is a state of its box. The dipole is the whole cell's, and is positive where its positive end is on top. Bader's charges are from VASP's smooth valence density, in basins that critic2 found, and in tests lay up to 0.23 e from those of our DFT code (about 6% of Si's, and 10% of H's). ", "in_order": [{"state": "the surface before the step", "is": "a minimum", "lengths_Å": {"Ga49–Sb59": 2.63}, "stiff_vibrations_per_cm": [1946], "bonded_neighbours_Å": {"Ga49": "Br61 2.35, Sb59 2.63, Sb43 2.65, Sb55 2.72", "Sb59": "Ga53 2.61, Ga49 2.63, Ga38 2.66"}, "bader_charges_e": {"Ga49": 0.61, "Sb59": -0.24}, "gap_eV": {"r²SCAN+rVV10": 1.31, "HSE06-D3(BJ)": 1.65}, "band_edges_from_the_vacuum_eV": {"r²SCAN+rVV10": {"highest_filled": -5.32, "lowest_empty": -4.01}, "HSE06-D3(BJ)": {"highest_filled": -5.46, "lowest_empty": -3.8}}, "dipole_e_Å": -0.19}, {"state": "the arriving gas", "is": "a molecule of HBr", "lengths_Å": {"Br63–H64": 1.42}, "stiff_vibrations_per_cm": [2650], "bonded_neighbours_Å": {"Br63": "H64 1.42", "H64": "Br63 1.42"}, "bader_charges_e": {"Br63": -0.13, "H64": 0.13}, "homo_lumo_gap_eV": {"r²SCAN+rVV10": 6.77, "HSE06-D3(BJ)": 7.31}}, {"state": "the path's start", "is": "a minimum", "energy_eV": -1.16, "lengths_Å": {"Ga49–Br63": 4.96, "Br63–H64": 3.19, "Sb59–H64": 1.7, "Ga49–Sb59": 2.66}, "stiff_vibrations_per_cm": [1983, 1983], "bonded_neighbours_Å": {"Ga49": "Br61 2.32, Sb43 2.64, Sb59 2.66, Sb55 2.66", "Sb59": "H64 1.70, Ga53 2.64, Ga49 2.66, Ga38 2.67", "Br63": "Ga50 2.40", "H64": "Sb59 1.70"}, "bader_charges_e": {"Ga49": 0.67, "Sb59": 0.04, "Br63": -0.59, "H64": -0.21, "sum over the atoms from the gas": -0.8}, "gap_eV": {"r²SCAN+rVV10": 1.26, "HSE06-D3(BJ)": 1.61}, "dipole_e_Å": -0.37, "other_bonds_since_the_reactants": "Ga50–Br63 formed"}, {"state": "the saddle", "is": "a saddle", "energy_eV": -0.25, "lengths_Å": {"Ga49–Br63": 3.06, "Br63–H64": 3.28, "Sb59–H64": 1.71, "Ga49–Sb59": 2.61}, "angles_deg": {"H64–Br63–Ga49": 64, "Sb59–Ga49–Br63": 85}, "stiff_vibrations_per_cm": [1951, 1951], "bonded_neighbours_Å": {"Ga49": "Br61 2.29, Sb55 2.61, Sb59 2.61", "Sb59": "H64 1.71, Ga49 2.61, Ga53 2.66, Ga38 2.66", "Br63": "Ga50 2.52", "H64": "Sb59 1.71"}, "bader_charges_e": {"Ga49": 0.77, "Sb59": 0.08, "Br63": -0.6, "H64": -0.24, "sum over the atoms from the gas": -0.84}, "gap_eV": {"r²SCAN+rVV10": 1.18, "HSE06-D3(BJ)": 1.52}, "dipole_e_Å": -0.25, "other_bonds_since_the_reactants": "Ga50–Br63 formed, and Sb43–Ga49 parted"}, {"state": "the path's end", "is": "a minimum", "energy_eV": -0.41, "lengths_Å": {"Ga49–Br63": 2.5, "Br63–H64": 3.48, "Sb59–H64": 1.72, "Ga49–Sb59": 2.66}, "stiff_vibrations_per_cm": [1927, 1928], "bonded_neighbours_Å": {"Ga49": "Br61 2.30, Br63 2.50, Sb59 2.66, Sb55 2.66", "Sb59": "H64 1.72, Ga49 2.66, Ga38 2.67, Ga53 2.68", "Br63": "Ga49 2.50, Ga50 2.70", "H64": "Sb59 1.72"}, "bader_charges_e": {"Ga49": 0.88, "Sb59": 0.04, "Br63": -0.55, "H64": -0.26, "sum over the atoms from the gas": -0.81}, "gap_eV": {"r²SCAN+rVV10": 1.19, "HSE06-D3(BJ)": 1.52}, "dipole_e_Å": -0.24, "other_bonds_since_the_reactants": "Ga50–Br63 formed, and Sb43–Ga49 parted"}]}, "structures": {"about": "Positions in Å of the reacting groups and the atoms that hold them, with the vacuum along +z. The minima and saddles are r²SCAN+rVV10's. The slab is periodic in its plane, so two bonded atoms may be printed a cell apart.", "the path's start": "Ga38 2.20 6.17 12.68; Sb43 4.32 1.45 12.77; Ga49 4.32 2.96 14.93; Ga50 4.32 9.31 14.90; Ga53 -0.18 3.35 14.43; Sb55 6.47 4.51 14.77; Sb59 2.16 4.51 14.77; Br61 4.32 1.81 16.95; Br63 4.31 7.63 16.61; H64 1.99 5.49 16.15", "the saddle": "Ga38 2.18 6.18 12.56; Sb43 4.32 1.73 13.10; Ga49 4.32 4.26 15.81; Ga50 4.31 9.17 14.82; Ga53 -0.22 3.27 14.40; Sb55 6.67 4.73 14.78; Sb59 1.97 4.72 14.79; Br61 4.33 3.25 17.87; Br63 4.32 7.25 16.46; H64 1.39 5.87 15.91", "the path's end": "Ga38 2.17 6.14 12.60; Sb43 4.32 1.74 13.09; Ga49 4.32 4.94 16.19; Ga50 4.32 9.30 14.72; Ga53 -0.19 3.28 14.44; Sb55 6.62 4.74 14.87; Sb59 2.02 4.74 14.87; Br61 4.31 3.93 18.25; Br63 4.32 7.40 16.65; H64 1.26 5.96 15.81"}, "notes_on_the_results": {"doubts": ["At the path's start Br63–H64 parted already. No saddle was located for that, and one may lie higher.", "One of the potential's lowest adsorbed complexes reacted as DFT relaxed it, by this step or another, so there may be a way with no barrier."]}, "run_times": ["search for the lowest product with the learned potential PET-MAD and D3(BJ), 2 runs (62 to 64 atoms): 87 to 185 s each on 16 vCPUs (AMD EPYC, Intel Xeon).", "r²SCAN+rVV10 relaxation in VASP, with the learned potential PET-MAD choosing the steps, 9 runs (60 to 64 atoms): 584 to 11,066 s each on 32 vCPUs (AMD EPYC, Intel Xeon).", "r²SCAN+rVV10 single point in VASP, after a rough start in RPBE, 11 runs (60 to 64 atoms): 1,343 to 3,797 s each on 32 vCPUs (AMD EPYC, Intel Xeon).", "r²SCAN+rVV10 relaxation of a molecule in VASP, with the learned potential PET-MAD choosing the steps (2 atoms): 61 s on 8 vCPUs (AMD EPYC).", "r²SCAN+rVV10 single point of a molecule in VASP, after a rough start in RPBE (2 atoms): 95 s on 8 vCPUs (AMD EPYC).", "relaxations with the learned potential PET-MAD and D3(BJ) (62 atoms): 76 s on 8 vCPUs (AMD EPYC).", "search for the step's paths with the learned potential PET-MAD and D3(BJ) (64 atoms): 904 s on 16 vCPUs (AMD EPYC).", "starts for a second search with the learned potential PET-MAD and D3(BJ) (64 atoms): 88 s on 8 vCPUs (Intel Xeon).", "searches for saddles and their ends with a learned potential, and not DFT (64 atoms): 78 s on one shared H100.", "single points on a second search's paths with the learned potential PET-MAD and D3(BJ) (64 atoms): 42 s on 4 vCPUs (AMD EPYC).", "r²SCAN+rVV10 search for saddles and their ends in VASP, with the learned potential PET-MAD choosing the steps, 3 runs (64 atoms): 4,423 to 12,460 s each on 32 vCPUs (AMD EPYC).", "rev-vdW-DF2 single point of a molecule in VASP, after a rough start in RPBE (2 atoms): 32 s on 8 vCPUs (AMD EPYC).", "RPBE single point of a molecule in VASP, after a rough start in RPBE (2 atoms): 15 s on 8 vCPUs (AMD EPYC).", "HSE06-D3(BJ) single point of a molecule in VASP, after a rough start in RPBE (2 atoms): 23 s on 8 vCPUs (AMD EPYC).", "rev-vdW-DF2 single point in VASP, after a rough start in RPBE, 4 runs (62 to 64 atoms): 728 to 1,319 s each on 32 vCPUs (AMD EPYC).", "RPBE single point in VASP, after a rough start in RPBE, 4 runs (62 to 64 atoms): 612 to 781 s each on 32 vCPUs (AMD EPYC).", "HSE06-D3(BJ) single point in VASP, after a rough start in RPBE, 4 runs (62 to 64 atoms): 11,029 to 15,658 s each on 32 vCPUs (AMD EPYC, Intel Xeon).", "r²SCAN+rVV10 force constants by finite differences in VASP, 4 runs (62 to 64 atoms): 6,935 to 24,062 s each on 32 vCPUs (AMD EPYC).", "r²SCAN+rVV10 force constants by finite differences in VASP (2 atoms): 238 s on 8 vCPUs (AMD EPYC)."]}